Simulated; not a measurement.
{"material": "amorphous SiO₂/largely crystalline HfO₂ with an oxide layer of 75% Nb and 25% Mg", "family": "dipole layers between amorphous silica and largely crystalline hafnia", "design": {"dopant": "Mg", "codopant": "Nb", "share": 75}, "added_cations_1e14_per_cm2": {"Mg": 1.81, "Nb": 5.44}, "method": "Learned potentials made this structure. NEP89 quenched the two films, and PET-MAD relaxed them, and then, with every mass set to 25 u, melted the middle of the stack at 5000 K, held it at 3200 K for 4.5 ps, cooled it to 1400 K in 9 ps and then to 100 K, and relaxed it. r²SCAN at 500 eV (PAW, Γ point, dipole correction) then relaxed it for up to 12 steps, towards 0.12 eV/Å. Atoms tagged 0 stayed where the potentials put them, and those tagged 2 moved as one body. The undoped stacks' and crystalline oxides' values were calculated beforehand in the DFT code, with the same PAW files. A threshold shift is the vacuum step of a blank, which is the same stack with a layer of HfO₂, less this stack's.", "check_against_measurements": "This method missed its check: for six elements, differences between mean shifts were 0.32 V off, where 0.25 was allowed and predicting no change gives 0.44. That supports a large change's direction, and not its size. The other quantities are unchecked. No measured shift was compared for Nb.", "limits": "There is no silicon channel, gate metal or fixed charge, and the layer was put at the interface by hand. The potentials have no explicit long-range electrostatics. PET-MAD's energies favour large dipoles more than r²SCAN's do, so it probably exaggerates differences between layers. The slab's free faces can set its gap. The melt's height is fixed by an assumed volume for each oxide, which the added thickness mostly repeats.", "note": "This is one small glass. Its step scatters from glass to glass by 0.6 to 1.2 V, depending on the layer, so only the mean of many is a prediction. A state's shares are as the DFT code divides it among the atoms, and another division would give other shares.", "zero_of_the_shifts": "The blank only adds HfO₂ to HfO₂, which should shift nothing, yet its vacuum step lies 0.26 ± 0.05 V from that of the stack with no layer, for an unknown cause. So the zero of these shifts is unsure by about that much, and those from the blank were mostly more negative than the measured ones. This layer's mean shift is negative from the blank and positive from the stack with no layer, so the calculation doesn't show which way it moves a threshold.", "threshold_shift_of_all_cells_V": {"mean": -0.23, "standard_error": 0.07, "cells": 128, "mean_from_the_stack_with_no_layer": 0.035}, "r2SCAN": {"vacuum_step_hafnia_less_silica_eV": -1.035, "slab_gap_eV": 3.396, "highest_filled_state_shares": {"O": 0.95, "Si": 0.0, "Hf": 0.05, "Mg": 0.0, "Nb": 0.0}, "lowest_empty_state_shares": {"O": 0.34, "Si": 0.0, "Hf": 0.07, "Mg": 0.0, "Nb": 0.59}, "threshold_shift_V": -0.573, "largest_force_left_eV_per_angstrom": 0.115, "dopants": {"Mg": {"effective_coordination_number": 3.95, "oxygen_bond_angstrom": 1.984, "share_of_its_oxygens_on_Si": 0.0, "share_of_its_oxygens_on_Hf": 0.5}, "Nb": {"effective_coordination_number": 4.44, "oxygen_bond_angstrom": 1.905, "share_of_its_oxygens_on_Si": 0.2, "share_of_its_oxygens_on_Hf": 0.56}}, "Si_O_Si_bridges": 45, "oxygens_on_one_Si": 6, "O_O_bonds": 0}, "structure_from_the_learned_potentials": {"cell_angstrom": [10.5, 10.5, 29.0], "elements": "O O O Si O Si O Si O O O Si Si O Si O Si O O Si O O O Si Si O O O Si Si O Si O Si O Si O Si O Si O O Si O Si O O O O Si O O O O O O O O O O Si O Si O Si O O O O O Si O Hf Hf O Hf O O O O O O Hf O Hf Hf O Hf O Hf O O O O O Hf Hf Hf O O Hf O Hf O O O O Hf Hf O O O Hf O O O Hf O O Hf O O O Hf O O O O O O Hf O Hf O O O Hf O O Hf O O Hf O Mg O O O Nb O O O O O O Mg O Nb O O Nb O O Nb O Nb O Nb O", "tags": "1110100110100011111010010000001110010101011001001011010100111100100011102221121221221211112211121112121211212121221211222122212121112122121212211111111111111111111111111", "positions_angstrom": [[2.35, 5.96, 9.82], [3.146, 0.941, 11.682], [4.59, 0.423, 9.681], [3.048, 6.274, 8.347], [5.183, 5.403, 9.564], [3.704, 4.766, 5.882], [3.866, 1.414, 7.392], [3.572, 10.233, 10.698], [9.846, 8.485, 12.271], [5.513, 8.206, 5.267], [8.886, 5.262, 12.236], [8.765, 9.824, 6.2], [5.03, 0.634, 8.209], [2.208, 0.648, 5.443], [0.651, 7.991, 13.12], [4.616, 9.197, 11.402], [5.551, 6.878, 8.889], [7.553, 9.375, 11.219], [8.468, 1.528, 9.72], [8.962, 6.721, 6.391], [3.784, 5.72, 11.897], [8.94, 5.704, 7.67], [10.147, 10.12, 5.355], [2.228, 6.067, 11.448], [7.987, 1.631, 8.186], [7.657, 6.452, 5.42], [0.04, 3.918, 8.828], [5.44, 9.821, 7.317], [5.764, 9.775, 5.71], [8.961, 4.293, 8.467], [1.231, 9.173, 14.053], [6.144, 8.554, 11.394], [0.78, 1.326, 9.036], [3.611, 1.467, 5.792], [2.461, 5.691, 5.279], [4.913, 4.857, 11.095], [8.666, 0.412, 7.389], [8.951, 1.88, 11.218], [1.766, 6.825, 7.526], [0.9, 10.202, 9.056], [6.324, 6.992, 7.464], [8.083, 4.477, 9.826], [3.084, 2.562, 11.596], [6.371, 1.542, 8.259], [6.106, 6.777, 5.859], [9.274, 0.524, 12.007], [8.414, 3.063, 7.537], [5.112, 5.533, 5.456], [2.235, 9.725, 9.912], [1.471, 6.856, 5.916], [6.295, 7.637, 10.07], [10.079, 9.595, 9.87], [4.819, 0.511, 5.115], [2.539, 2.957, 13.069], [8.879, 8.308, 6.796], [4.504, 3.29, 11.247], [3.632, 4.993, 7.502], [3.628, 3.132, 5.469], [1.807, 7.53, 12.036], [10.317, 2.712, 11.095], [9.187, 9.565, 11.278], [6.346, 4.995, 11.829], [1.202, 9.896, 5.862], [1.726, 8.403, 5.382], [7.785, 4.406, 11.428], [1.096, 9.805, 7.466], [4.09, 7.516, 8.545], [7.354, 10.024, 5.383], [7.864, 2.849, 11.919], [2.205, 3.076, 10.323], [0.727, 2.776, 9.765], [10.402, 6.494, 5.649], [4.128, 9.445, 23.451], [9.385, 9.44, 23.463], [5.275, 0.692, 23.885], [2.329, 9.401, 19.376], [4.662, 2.122, 19.208], [0.349, 2.44, 22.066], [5.665, 8.249, 16.813], [5.6, 5.944, 22.066], [5.271, 4.195, 23.88], [9.258, 7.624, 19.751], [4.124, 5.942, 23.45], [8.131, 2.44, 21.88], [5.899, 0.675, 18.703], [1.466, 0.692, 22.348], [6.254, 4.192, 16.631], [2.533, 9.887, 15.321], [2.034, 0.735, 20.136], [8.26, 5.966, 19.597], [0.352, 9.442, 22.068], [8.126, 5.944, 21.879], [1.33, 5.7, 18.131], [3.891, 4.466, 19.134], [6.913, 4.237, 20.199], [1.461, 7.691, 22.344], [0.104, 4.28, 17.594], [2.763, 2.627, 19.702], [7.572, 9.672, 18.112], [2.835, 0.697, 23.824], [0.415, 0.859, 17.623], [0.028, 7.686, 23.878], [5.737, 3.967, 18.535], [5.27, 7.692, 23.881], [3.862, 7.177, 18.789], [7.177, 0.617, 20.287], [8.089, 0.692, 23.841], [7.543, 5.767, 16.209], [4.125, 2.442, 23.453], [4.637, 9.621, 19.145], [2.874, 5.939, 21.861], [1.722, 7.709, 20.255], [1.462, 4.19, 22.346], [2.88, 9.453, 21.863], [1.458, 1.221, 15.599], [5.606, 9.445, 22.071], [8.41, 2.529, 19.828], [6.107, 7.792, 12.822], [2.831, 4.193, 23.819], [9.383, 2.438, 23.463], [0.346, 5.939, 22.063], [1.624, 4.158, 20.33], [8.086, 7.693, 23.836], [6.716, 4.193, 22.362], [0.028, 4.189, 23.88], [9.478, 4.186, 19.513], [2.878, 2.44, 21.862], [10.357, 3.063, 13.852], [2.832, 7.694, 23.813], [6.57, 6.063, 18.283], [8.925, 9.552, 19.791], [2.245, 9.953, 17.355], [9.38, 5.938, 23.462], [7.089, 2.379, 18.364], [8.085, 4.191, 23.836], [8.135, 9.45, 21.88], [2.482, 5.895, 19.643], [0.032, 0.689, 23.883], [6.473, 9.678, 14.638], [6.72, 0.693, 22.365], [6.688, 7.714, 20.18], [5.605, 2.442, 22.072], [6.715, 7.693, 22.363], [0.168, 6.734, 14.046], [8.801, 2.624, 15.217], [3.836, 8.305, 14.848], [0.328, 9.602, 18.947], [3.472, 3.418, 15.582], [5.519, 7.891, 18.629], [9.009, 5.624, 17.576], [1.495, 2.576, 18.143], [3.936, 0.506, 14.465], [0.923, 4.403, 15.642], [7.847, 7.759, 15.607], [9.77, 2.452, 16.931], [5.156, 4.168, 15.014], [8.639, 4.685, 14.955], [1.885, 2.936, 14.872], [1.136, 5.093, 12.189], [5.336, 0.899, 16.788], [10.19, 4.919, 13.548], [6.012, 2.598, 14.249], [5.803, 6.045, 14.931], [5.6, 7.892, 14.677], [9.603, 1.064, 19.3], [5.687, 0.981, 14.992], [7.776, 0.929, 15.559], [8.031, 9.621, 16.193], [9.789, 9.936, 16.417]]}, "structure_after_r2SCAN": {"cell_angstrom": [10.5, 10.5, 29.0], "elements": "O O O Si O Si O Si O O O Si Si O Si O Si O O Si O O O Si Si O O O Si Si O Si O Si O Si O Si O Si O O Si O Si O O O O Si O O O O O O O O O O Si O Si O Si O O O O O Si O Hf Hf O Hf O O O O O O Hf O Hf Hf O Hf O Hf O O O O O Hf Hf Hf O O Hf O Hf O O O O Hf Hf O O O Hf O O O Hf O O Hf O O O Hf O O O O O O Hf O Hf O O O Hf O O Hf O O Hf O Mg O O O Nb O O O O O O Mg O Nb O O Nb O O Nb O Nb O Nb O", "tags": "1110100110100011111010010000001110010101011001001011010100111100100011102221121221221211112211121112121211212121221211222122212121112122121212211111111111111111111111111", "positions_angstrom": [[2.416, 5.946, 9.807], [3.193, 0.98, 11.635], [4.65, 0.419, 9.689], [3.048, 6.274, 8.347], [5.327, 5.429, 9.527], [3.704, 4.766, 5.882], [3.866, 1.414, 7.392], [3.633, 10.234, 10.704], [10.098, 8.597, 12.28], [5.513, 8.206, 5.267], [9.071, 5.288, 12.216], [8.765, 9.824, 6.2], [5.03, 0.634, 8.209], [2.208, 0.648, 5.443], [0.936, 8.099, 13.081], [4.716, 9.252, 11.433], [5.569, 6.918, 8.879], [7.708, 9.374, 11.176], [8.511, 1.552, 9.713], [8.962, 6.721, 6.391], [3.964, 5.728, 11.83], [8.94, 5.704, 7.67], [10.147, 10.12, 5.355], [2.421, 6.118, 11.418], [7.987, 1.631, 8.186], [7.657, 6.452, 5.42], [0.04, 3.918, 8.828], [5.44, 9.821, 7.317], [5.764, 9.775, 5.71], [8.961, 4.293, 8.467], [1.622, 9.266, 13.965], [6.258, 8.627, 11.343], [0.87, 1.348, 8.993], [3.611, 1.467, 5.792], [2.461, 5.691, 5.279], [5.082, 4.85, 11.036], [8.666, 0.412, 7.389], [9.048, 1.899, 11.196], [1.766, 6.825, 7.526], [0.975, 10.227, 9.046], [6.324, 6.992, 7.464], [8.132, 4.495, 9.842], [3.242, 2.597, 11.454], [6.371, 1.542, 8.259], [6.106, 6.777, 5.859], [9.36, 0.556, 12.006], [8.414, 3.063, 7.537], [5.112, 5.533, 5.456], [2.312, 9.735, 9.888], [1.471, 6.856, 5.916], [6.321, 7.748, 9.999], [10.168, 9.636, 9.858], [4.819, 0.511, 5.115], [2.837, 3.099, 12.926], [8.879, 8.308, 6.796], [4.674, 3.278, 11.058], [3.632, 4.993, 7.502], [3.628, 3.132, 5.469], [2.049, 7.599, 11.969], [10.438, 2.693, 11.076], [9.329, 9.598, 11.284], [6.476, 5.004, 11.843], [1.202, 9.896, 5.862], [1.726, 8.403, 5.382], [7.937, 4.438, 11.457], [1.096, 9.805, 7.466], [4.09, 7.516, 8.545], [7.354, 10.024, 5.383], [8.006, 2.881, 11.928], [2.307, 3.108, 10.224], [0.806, 2.796, 9.724], [10.402, 6.494, 5.649], [4.929, 9.812, 23.261], [10.186, 9.808, 23.273], [6.076, 1.059, 23.695], [3.048, 9.763, 19.188], [5.387, 2.464, 19.087], [1.15, 2.807, 21.876], [6.44, 8.594, 16.66], [6.402, 6.311, 21.876], [6.072, 4.562, 23.69], [10.034, 7.938, 19.575], [4.925, 6.309, 23.26], [8.932, 2.808, 21.69], [6.604, 1.027, 18.524], [2.267, 1.059, 22.158], [6.795, 4.506, 16.541], [2.985, 10.085, 15.147], [2.752, 1.093, 19.946], [9.036, 6.288, 19.418], [1.153, 9.809, 21.878], [8.927, 6.311, 21.689], [2.081, 6.02, 17.892], [4.572, 4.779, 18.936], [7.685, 4.582, 20.03], [2.262, 8.058, 22.154], [0.799, 4.611, 17.458], [3.471, 2.978, 19.501], [8.205, 9.957, 17.994], [3.636, 1.064, 23.634], [1.076, 1.158, 17.505], [0.829, 8.054, 23.688], [6.431, 4.291, 18.437], [6.072, 8.06, 23.691], [4.693, 7.433, 18.647], [7.896, 0.99, 20.104], [8.89, 1.06, 23.651], [8.129, 6.101, 16.133], [4.927, 2.809, 23.263], [5.343, 9.953, 18.982], [3.675, 6.306, 21.671], [2.513, 8.058, 20.055], [2.263, 4.557, 22.156], [3.681, 9.82, 21.673], [1.963, 1.434, 15.458], [6.407, 9.812, 21.881], [9.143, 2.851, 19.618], [6.29, 7.856, 12.752], [3.632, 4.561, 23.629], [10.184, 2.805, 23.273], [1.147, 6.306, 21.873], [2.348, 4.514, 20.132], [8.887, 8.06, 23.646], [7.517, 4.56, 22.172], [0.829, 4.556, 23.69], [10.231, 4.52, 19.367], [3.68, 2.807, 21.672], [10.737, 3.187, 13.846], [3.633, 8.061, 23.623], [7.315, 6.408, 18.15], [9.623, 9.854, 19.618], [2.925, 10.237, 17.173], [10.181, 6.306, 23.272], [7.791, 2.707, 18.169], [8.886, 4.559, 23.646], [8.936, 9.817, 21.69], [3.201, 6.239, 19.43], [0.833, 1.056, 23.693], [7.003, 9.859, 14.444], [7.522, 1.061, 22.175], [7.485, 8.113, 20.007], [6.406, 2.81, 21.882], [7.517, 8.06, 22.173], [0.459, 6.832, 13.98], [9.299, 2.821, 15.292], [4.257, 8.464, 14.902], [1.043, 9.913, 18.785], [3.945, 3.692, 15.361], [6.279, 8.264, 18.504], [9.706, 5.932, 17.404], [2.206, 2.887, 17.927], [4.45, 0.646, 14.32], [1.382, 4.666, 15.45], [8.579, 8.01, 15.44], [10.366, 2.752, 16.938], [5.682, 4.454, 14.946], [9.04, 4.824, 14.934], [2.34, 3.168, 14.744], [1.351, 5.138, 12.131], [5.88, 1.188, 16.651], [10.462, 5.014, 13.494], [6.447, 2.833, 14.186], [6.361, 6.349, 14.93], [6.027, 8.157, 14.621], [10.337, 1.354, 19.226], [6.194, 1.188, 14.849], [8.27, 1.14, 15.416], [8.607, 9.833, 16.038], [10.338, 10.258, 16.34]]}, "run_times": ["melt and quench of 2 cells with the learned potential PET-MAD, 64 runs (169 atoms): 3,470 to 7,090 s each on 4 vCPUs (AMD EPYC, Intel Xeon).", "r²SCAN relaxation, 128 runs (169 atoms): 114 to 1,054 s each on 16 vCPUs (AMD EPYC, Intel Xeon).", "HSE06 single point, 4 runs (169 atoms): 475 to 845 s each on 16 vCPUs (AMD EPYC, Intel Xeon)."]}